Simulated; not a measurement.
{"material": "amorphous SiO₂/largely crystalline HfO₂ with an oxide layer of 75% Tb and 25% Pr", "family": "dipole layers between amorphous silica and largely crystalline hafnia", "design": {"dopant": "Pr", "codopant": "Tb", "share": 75}, "added_cations_1e14_per_cm2": {"Pr": 1.81, "Tb": 5.44}, "method": "Learned potentials made this structure. NEP89 quenched the two films, and PET-MAD relaxed them, and then, with every mass set to 25 u, melted the middle of the stack at 5000 K, held it at 3200 K for 4.5 ps, cooled it to 1400 K in 9 ps and then to 100 K, and relaxed it. r²SCAN in our DFT code at 500 eV (PAW, Γ point, dipole correction) then relaxed it for up to 12 steps, towards 0.12 eV/Å. Atoms tagged 0 stayed where the potentials put them, and those tagged 2 moved as one body. The undoped stacks' and crystalline oxides' values were calculated beforehand in our DFT code, with the same PAW files. A threshold shift is the vacuum step of a blank, which is the same stack with a layer of HfO₂, less this stack's. The learned potential is poor for open 4f shells, so it melted La in place of Pr, and only the DFT relaxation tells the two apart. There Pr is trivalent, with its 4f electrons held in the core, so their levels are left out of the gap. The learned potential is poor for open 4f shells, so it melted Y in place of Tb, and only the DFT relaxation tells the two apart. There Tb is trivalent, with its 4f electrons held in the core, so their levels are left out of the gap.", "check_against_measurements": "This method missed its check: for six elements, differences between mean shifts were 0.32 V off, where 0.25 was allowed and predicting no change gives 0.44. That supports a large change's direction, and not its size. The other quantities are unchecked. No measured shift was compared for Pr. No measured shift was compared for Tb.", "limits": "There is no silicon channel, gate metal or fixed charge, and the layer was put at the interface by hand. The potentials have no explicit long-range electrostatics. PET-MAD's energies favour large dipoles more than r²SCAN's do, so it probably exaggerates differences between layers. The slab's free faces can set its gap. The melt's height is fixed by an assumed volume for each oxide, which the added thickness mostly repeats.", "note": "This is one small glass. Its step scatters from glass to glass by 0.6 to 1.2 V, depending on the layer, so only the mean of many is a prediction. A state's shares are as our DFT code divides it among the atoms, and another division would give other shares.", "caution": "Some of these results are doubtful; see the notes after them.", "zero_of_the_shifts": "The blank only adds HfO₂ to HfO₂, which should shift nothing, yet its vacuum step lies 0.26 ± 0.05 V from that of the stack with no layer, for an unknown cause. So the zero of these shifts is unsure by about that much, and those from the blank were mostly more negative than the measured ones.", "threshold_shift_of_all_cells_V": {"mean": -0.464, "standard_error": 0.074, "cells": 128, "mean_from_the_stack_with_no_layer": -0.199}, "r2SCAN": {"vacuum_step_hafnia_less_silica_eV": -2.177, "slab_gap_eV": 3.894, "highest_filled_state_shares": {"O": 0.94, "Si": 0.0, "Hf": 0.04, "Tb": 0.02, "Pr": 0.0}, "lowest_empty_state_shares": {"O": 0.39, "Si": 0.0, "Hf": 0.6, "Tb": 0.0, "Pr": 0.0}, "threshold_shift_V": 0.475, "largest_force_left_eV_per_angstrom": 0.071, "dopants": {"Pr": {"effective_coordination_number": 5.54, "oxygen_bond_angstrom": 2.405, "share_of_its_oxygens_on_Si": 0.7, "share_of_its_oxygens_on_Hf": 0.3}, "Tb": {"effective_coordination_number": 5.85, "oxygen_bond_angstrom": 2.313, "share_of_its_oxygens_on_Si": 0.41, "share_of_its_oxygens_on_Hf": 0.63}}, "Si_O_Si_bridges": 42, "oxygens_on_one_Si": 12, "O_O_bonds": 0}, "structure_from_the_learned_potentials": {"cell_angstrom": [10.5, 10.5, 29.0], "elements": "O O O O O Si Si Si Si O Si Si O O O O O O O O Si Si O O Si Si O O O O Si O O Si Si O O Si O O Si Si Si Si O Si O O O O O O Si Si O O O Si O O O O O Si O O O O O Si O O Hf O Hf Hf Hf Hf O O O O O O O O O O O Hf O O O O O O O O O O O O O O Hf Hf Hf O O O O O Hf Hf Hf O O O O O Hf Hf Hf Hf Hf Hf O Hf O Hf Hf O O O O O Hf Hf O O Hf O O O O O O Tb Tb O O O O Pr Tb O O O O Tb Tb Pr O Tb", "tags": "01101001111001001110010101100011110000111111101110000111000000000011100122111121112121122122212112121221121221212121121212212222112211112122211211111111111111111111", "positions_angstrom": [[1.5, 6.109, 8.51], [10.402, 2.131, 11.64], [1.025, 9.88, 10.875], [9.453, 1.032, 5.183], [4.664, 4.722, 13.717], [4.208, 8.184, 6.188], [9.647, 2.476, 5.978], [5.411, 6.192, 13.477], [0.583, 8.384, 11.31], [1.998, 7.698, 11.73], [8.286, 4.367, 9.364], [3.072, 6.487, 8.376], [7.533, 4.379, 7.879], [1.196, 1.186, 14.765], [8.498, 3.562, 5.564], [2.8, 2.696, 7.502], [2.277, 1.426, 9.838], [2.602, 0.874, 12.456], [4.512, 7.036, 12.405], [9.347, 2.106, 7.541], [7.524, 4.675, 6.292], [2.548, 0.609, 14.065], [7.769, 8.031, 7.621], [3.8, 1.281, 14.895], [6.704, 9.218, 7.651], [10.496, 6.558, 8.798], [6.952, 6.026, 12.99], [3.265, 4.152, 5.417], [8.193, 6.123, 5.908], [9.105, 8.671, 5.381], [2.362, 0.254, 10.974], [6.656, 1.422, 18.051], [9.272, 0.505, 9.668], [6.804, 0.126, 12.204], [9.963, 10.041, 5.694], [0.976, 9.902, 5.175], [5.645, 8.907, 6.466], [2.952, 1.328, 8.366], [5.983, 0.445, 10.836], [3.654, 9.8, 10.6], [7.781, 4.717, 12.266], [3.194, 6.678, 11.479], [9.119, 1.634, 10.839], [2.989, 4.877, 13.698], [9.646, 5.217, 9.089], [2.338, 2.895, 5.945], [5.964, 0.767, 13.446], [3.602, 6.576, 9.925], [7.581, 5.087, 10.664], [3.351, 7.867, 7.541], [0.69, 3.065, 5.813], [9.98, 10.101, 7.316], [4.397, 5.188, 6.056], [4.994, 10.254, 9.782], [5.827, 9.092, 9.028], [6.978, 3.446, 12.796], [5.934, 4.643, 5.852], [2.359, 10.478, 5.79], [3.961, 5.355, 7.624], [3.424, 9.337, 5.368], [2.252, 0.192, 7.422], [2.692, 1.472, 5.195], [4.458, 0.77, 8.63], [8.807, 7.499, 6.514], [10.143, 7.243, 7.378], [4.354, 6.725, 5.441], [10.431, 7.582, 10.047], [8.466, 2.875, 9.976], [8.211, 0.904, 11.994], [9.003, 0.622, 8.098], [7.481, 0.161, 7.668], [10.095, 8.435, 12.562], [3.88, 5.115, 23.397], [5.03, 3.364, 23.821], [9.103, 3.406, 17.12], [7.852, 1.506, 19.744], [0.997, 5.729, 16.295], [2.125, 8.42, 19.196], [10.279, 3.374, 23.825], [2.019, 7.293, 17.166], [7.529, 9.128, 18.183], [1.374, 3.641, 20.197], [2.587, 3.372, 23.772], [6.573, 7.18, 20.05], [5.35, 5.116, 22.008], [8.972, 3.689, 19.534], [0.149, 3.734, 15.771], [5.349, 8.617, 22.005], [10.276, 10.373, 23.82], [7.986, 0.24, 16.72], [7.834, 10.371, 23.771], [7.876, 8.621, 21.814], [5.35, 1.619, 22.002], [7.95, 2.201, 15.778], [2.585, 10.369, 23.768], [4.031, 2.846, 19.19], [2.687, 9.504, 14.384], [2.629, 1.624, 21.813], [9.875, 10.117, 16.632], [2.627, 8.623, 21.808], [2.571, 4.738, 17.422], [5.027, 10.368, 23.818], [5.024, 6.866, 23.82], [5.443, 6.952, 14.899], [8.62, 8.543, 19.761], [1.215, 10.374, 22.295], [2.927, 1.263, 19.708], [7.878, 5.12, 21.816], [10.275, 6.87, 23.821], [3.874, 7.335, 19.158], [7.833, 6.874, 23.771], [6.887, 9.073, 12.657], [6.468, 3.368, 22.296], [10.464, 5.043, 19.721], [1.218, 3.374, 22.297], [1.44, 10.368, 20.187], [8.962, 6.461, 19.773], [7.879, 1.623, 21.814], [9.244, 1.636, 18.061], [7.837, 3.371, 23.772], [5.624, 3.212, 18.018], [3.877, 8.617, 23.394], [9.128, 8.62, 23.399], [7.304, 5.217, 19.547], [6.464, 6.867, 22.296], [9.131, 5.12, 23.4], [2.583, 6.872, 23.764], [3.883, 1.617, 23.396], [1.391, 6.588, 20.087], [0.226, 0.178, 18.462], [6.466, 10.369, 22.295], [0.099, 8.623, 22.009], [6.604, 10.36, 20.229], [6.574, 3.322, 20.142], [2.642, 5.931, 14.89], [7.414, 4.397, 17.595], [9.131, 1.623, 23.4], [5.478, 8.799, 19.032], [0.101, 1.626, 22.009], [2.628, 5.118, 21.811], [1.213, 6.872, 22.292], [9.269, 4.75, 12.893], [3.934, 10.068, 19.439], [0.099, 5.122, 22.007], [5.302, 5.189, 18.6], [10.47, 8.595, 18.943], [7.399, 9.576, 15.312], [3.249, 5.02, 19.633], [0.091, 3.018, 13.533], [10.232, 5.139, 17.759], [4.76, 3.287, 16.288], [1.686, 1.697, 18.167], [5.035, 8.555, 17.108], [8.491, 7.824, 13.888], [5.92, 2.644, 14.422], [2.659, 5.281, 12.159], [2.235, 3.523, 14.043], [1.889, 9.726, 17.661], [9.242, 0.043, 19.971], [2.481, 2.671, 16.257], [4.156, 6.498, 16.856], [5.152, 9.376, 14.704], [10.387, 7.119, 15.389], [1.092, 8.936, 15.817]]}, "structure_after_r2SCAN": {"cell_angstrom": [10.5, 10.5, 29.0], "elements": "O O O O O Si Si Si Si O Si Si O O O O O O O O Si Si O O Si Si O O O O Si O O Si Si O O Si O O Si Si Si Si O Si O O O O O O Si Si O O O Si O O O O O Si O O O O O Si O O Hf O Hf Hf Hf Hf O O O O O O O O O O O Hf O O O O O O O O O O O O O O Hf Hf Hf O O O O O Hf Hf Hf O O O O O Hf Hf Hf Hf Hf Hf O Hf O Hf Hf O O O O O Hf Hf O O Hf O O O O O O Tb Tb O O O O Pr Tb O O O O Tb Tb Pr O Tb", "tags": "01101001111001001110010101100011110000111111101110000111000000000011100122111121112121122122212112121221121221212121121212212222112211112122211211111111111111111111", "positions_angstrom": [[1.5, 6.109, 8.51], [10.423, 2.169, 11.532], [1.029, 9.955, 10.81], [9.453, 1.032, 5.183], [4.53, 4.858, 13.569], [4.208, 8.184, 6.188], [9.647, 2.476, 5.978], [5.304, 6.303, 13.364], [0.523, 8.488, 11.261], [1.922, 7.79, 11.702], [8.276, 4.414, 9.339], [3.072, 6.487, 8.376], [7.533, 4.379, 7.879], [1.076, 1.272, 14.647], [8.498, 3.562, 5.564], [2.8, 2.696, 7.502], [2.277, 1.478, 9.814], [2.576, 1.038, 12.384], [4.407, 7.194, 12.346], [9.347, 2.106, 7.541], [7.524, 4.675, 6.292], [2.473, 0.767, 13.978], [7.769, 8.031, 7.621], [3.696, 1.444, 14.822], [6.704, 9.218, 7.651], [10.498, 6.574, 8.798], [6.846, 6.128, 12.879], [3.265, 4.152, 5.417], [8.193, 6.123, 5.908], [9.105, 8.671, 5.381], [2.367, 0.323, 10.948], [6.379, 1.726, 17.725], [9.215, 0.523, 9.676], [6.758, 0.279, 12.112], [9.963, 10.041, 5.694], [0.976, 9.902, 5.175], [5.645, 8.907, 6.466], [2.952, 1.328, 8.366], [6.042, 0.601, 10.698], [3.699, 9.878, 10.66], [7.646, 4.802, 12.142], [3.115, 6.791, 11.404], [9.1, 1.689, 10.803], [2.85, 4.971, 13.531], [9.657, 5.231, 9.099], [2.338, 2.895, 5.945], [5.838, 0.894, 13.306], [3.616, 6.67, 9.893], [7.511, 5.199, 10.556], [3.351, 7.867, 7.541], [0.69, 3.065, 5.813], [9.98, 10.101, 7.316], [4.397, 5.188, 6.056], [5.018, 10.286, 9.772], [5.834, 9.099, 9.04], [6.78, 3.556, 12.598], [5.934, 4.643, 5.852], [2.359, 10.478, 5.79], [3.961, 5.355, 7.624], [3.424, 9.337, 5.368], [2.252, 0.192, 7.422], [2.692, 1.472, 5.195], [4.458, 0.77, 8.63], [8.807, 7.499, 6.514], [10.143, 7.243, 7.378], [4.354, 6.725, 5.441], [10.395, 7.63, 10.024], [8.431, 2.937, 9.983], [8.196, 1.033, 12.018], [9.003, 0.622, 8.098], [7.481, 0.161, 7.668], [10.034, 8.617, 12.506], [3.564, 5.428, 23.098], [4.714, 3.677, 23.523], [8.865, 3.681, 16.874], [7.549, 1.782, 19.447], [0.773, 5.998, 16.053], [1.854, 8.713, 18.858], [9.964, 3.687, 23.527], [1.782, 7.592, 16.869], [7.276, 9.453, 17.924], [1.084, 3.947, 19.917], [2.272, 3.685, 23.473], [6.299, 7.496, 19.752], [5.035, 5.428, 21.709], [8.706, 4.011, 19.229], [0.032, 3.921, 15.629], [5.034, 8.93, 21.706], [9.961, 10.686, 23.522], [7.743, 0.477, 16.423], [7.519, 10.684, 23.472], [7.561, 8.934, 21.515], [5.035, 1.931, 21.704], [7.769, 2.46, 15.502], [2.269, 10.682, 23.469], [3.739, 3.11, 18.848], [2.601, 9.654, 14.232], [2.313, 1.937, 21.514], [9.625, 10.436, 16.368], [2.312, 8.935, 21.51], [2.285, 5.052, 17.262], [4.711, 10.68, 23.519], [4.709, 7.178, 23.521], [5.365, 7.084, 14.766], [8.356, 8.834, 19.487], [0.9, 10.686, 21.996], [2.644, 1.548, 19.444], [7.562, 5.432, 21.517], [9.96, 7.183, 23.523], [3.613, 7.629, 18.86], [7.517, 7.187, 23.472], [6.756, 9.204, 12.484], [6.153, 3.681, 21.997], [10.21, 5.363, 19.404], [0.903, 3.687, 21.998], [1.157, 10.66, 19.909], [8.695, 6.759, 19.509], [7.564, 1.936, 21.516], [8.954, 1.92, 17.825], [7.521, 3.684, 23.474], [5.37, 3.514, 17.745], [3.562, 8.93, 23.095], [8.812, 8.933, 23.1], [7.047, 5.522, 19.248], [6.149, 7.18, 21.998], [8.815, 5.433, 23.101], [2.268, 7.185, 23.465], [3.567, 1.93, 23.098], [1.117, 6.9, 19.795], [-0.066, 0.477, 18.207], [6.15, 10.682, 21.997], [-0.216, 8.935, 21.71], [6.269, 10.685, 19.931], [6.297, 3.62, 19.844], [2.458, 6.046, 14.688], [7.163, 4.681, 17.294], [8.816, 1.936, 23.101], [5.202, 9.107, 18.734], [-0.215, 1.939, 21.71], [2.313, 5.43, 21.512], [0.898, 7.184, 21.994], [9.12, 4.805, 12.797], [3.63, 10.35, 19.121], [-0.217, 5.434, 21.708], [5.059, 5.491, 18.336], [10.185, 8.889, 18.648], [7.263, 9.692, 15.095], [3.002, 5.334, 19.381], [-0.069, 3.077, 13.428], [9.924, 5.472, 17.457], [4.484, 3.663, 16.043], [1.37, 1.985, 17.959], [4.807, 8.841, 16.813], [8.312, 7.938, 13.709], [5.724, 2.802, 14.262], [2.571, 5.368, 11.992], [2.094, 3.616, 13.866], [1.592, 10.037, 17.371], [8.944, 0.328, 19.734], [2.274, 2.932, 16.119], [3.935, 6.735, 16.615], [4.999, 9.471, 14.43], [10.127, 7.361, 15.181], [0.822, 9.239, 15.508]]}, "notes_on_the_results": {"known_limit": "Where our DFT code holds a lanthanide's 4f shell in the core, it uses pslibrary's PAW files with an added f projector. That projector was set by agreement with VASP, so a repeat in VASP isn't wholly independent. "}, "run_times": ["melt and quench of 2 cells with the learned potential PET-MAD, 64 runs (164 atoms): 2,642 to 5,636 s each on 4 vCPUs (AMD EPYC, Intel Xeon).", "r²SCAN relaxation in our DFT code, 128 runs (164 atoms): 145 to 1,518 s each on 16 vCPUs (AMD EPYC, Intel Xeon).", "HSE06 single point in our DFT code, 4 runs (164 atoms): 459 to 726 s each on 16 vCPUs (AMD EPYC)."]}